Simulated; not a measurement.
{"series": "Guests making the same hops into vacancies of amorphous W₄N, in which only the guest changes", "guest": "Y", "host": "amorphous W₄N", "what": "One Y atom on a site of W, hopping into a vacancy of that site's element beside it. A real glass needn't diffuse by vacancies, which can close up, above all when it's warm.", "method": "Plane-wave PAW DFT in our DFT code, in neutral cells at the host's own lattice, with a Gaussian smearing of 0.1 eV and no vibrational terms. r²SCAN relaxed the atoms to about 0.025 eV/Å, and ran climbing-image elastic bands to 0.06, at the one k-point (¼, ¼, ¼) and without the program's default test that a top has only one unstable direction. Its energies are single points with a search for lower electronic states, on a shifted 2×2×2 mesh, with a smooth cutoff centred on 510 eV, and are extrapolated to no smearing. PBEsol and RPBE have the same structures, scaled to the host's volume in that functional, with no relaxation or search of their own, so a very low barrier can come out negative. They start from r²SCAN's state, or for a foreign guest from V to Ni afresh, with a moment on it.", "search": "The learned potential PET-MAD-S 1.6 tried 24 random vacancies, each with up to three of its nearest like atoms. 24 stayed open at both ends of a hop with a barrier, and each took its easiest such hop. r²SCAN ran 12 of them for the host's own atom, and these are among those that it confirmed. So they aren't a fair sample of all its sites, and probably favour that atom over a guest. A guest starts from that atom's band. The potential also relaxed three bowed paths for it, and r²SCAN ran the lowest that went another way, if that was about as low. Other neighbours' hops, and the vacancy's way back round the guest, weren't tried.", "definitions": "The substitution energy is that of exchanging a host atom for the guest, with both elements as reservoirs. It and the binding count from any lower state to which the host relaxed once its atom was put back (host_settled_by_eV). A vacancy's formation energy is against its own element too. The binding is positive where the guest makes the vacancy cheaper to form. The barrier is the path's top over its start. The activation over the host's own atom is the guest's barrier, less that atom's on the same hop and less the binding. An element's reference is its crystal, relaxed in each functional: hexagonal close-packed Y (μB an atom: 0.7 in r²SCAN, though the real metal is no magnet); body-centred cubic W. A rate is (kT/h) exp(−barrier/kT), with that prefactor assumed, for a guest that is already at the start. It ignores the hop back, and so is no rate of diffusion. Neighbours lie within 0.45 Å of the sum of the two covalent radii. Charges and volumes are Bader's, and are null where the program warned of unstable basins at or beside the guest, and for Be, whose charges proved erratic. Moments are Hirshfeld's, and in a host that is otherwise no magnet a small one on the cell alone may be an artefact. atoms_near lists those within 3.6 Å of the guest, by their x, y and z from it in Å. band is at the one k-point, and gives each image's distance of the guest from its start in Å, and its energy in eV. Of the other bands, an unfinished one was usually stopped as too high, so its top is no saddle, and one to no well ends under 0.05 eV below its top. band's_warnings are the program's own codes. estimated_change_at_a_relaxed_volume_eV comes from the pressures and the bulk modulus, and isn't included in any value.", "lab_check": "This sort of host hasn't been checked. In metallic glasses, changes between guests in the main method's mean activation over the host's own atom missed those in measured activation energies of diffusion by 105% of their size.", "known_errors": "Sites differ, and one guest's barriers in one host scatter by a median 60% of their mean. A missed path leaves a barrier too high. Twice as many bowed paths from another seed moved 48 barriers by a mean of 0.000 eV (0.0% of their mean size). Going from the one k-point to the mesh moved 1309 barriers of voids and vacancies by a mean of 0.05 eV (5% of their mean size), and a 3×3×3 mesh then moved 16 voids' barriers by a mean of 0.02 eV (1% of their mean size). VASP's r²SCAN, on the same structures, differed from 23 barriers by a mean of 0.005 eV (0.5% of their mean size). The test of a top's order left 13 voids' barriers unchanged, 12 of them in metallic glasses. Three more, in trial cells of nitrides, gave no comparison, as the repeat found a lower start. No larger cell was tried.", "the_host": {"cells": "3 periodic cells with no surface, chosen from four or five for a low energy and no strong Bragg peak, though so small a cell can be partly ordered or demixed. Learned potentials quenched them from the melt (NEP89, under 1 GPa, at about 200 and 600 K/ps; PET-MAD-S 1.6 at about 1000 K/ps), with springs to keep hot anions from pairing. The learned PET-MAD-S 1.6 annealed each briefly and kept whichever of 550 or more local disturbances, swaps of unlike atoms among them, lowered it, and r²SCAN relaxed it to about zero stress. Such a glass can still settle further, and a deposited film can be more porous, less pure or crystalline.", "atoms_in_a_cell": {"N": 20, "W": 80}, "in_r²SCAN_without_spin": {"density_g_cm3": 17.42, "one_cell's_rough_bulk_modulus_GPa": 300, "states_at_the_Fermi_level_per_eV_and_atom": 0.53, "mean_Bader_charges_e": {"N": -1.56, "W": 0.39}}}, "over_the_hops": {"on_W_sites": {"substitution_energy_eV": {"count": 4, "mean": {"r²SCAN": 1.34, "PBEsol": 1.23, "RPBE": 1.32}, "r²SCAN's_range": [0.1, 2.91], "r²SCAN's_standard_error": 0.59, "methods'_agreement_beyond_0.05_eV": {"on_each_member's_sign": {"agree": 4, "disagree": 0}, "on_each_pair's_order": {"agree": 6, "disagree": 0}}}, "binding_to_the_vacancy_eV": null, "barrier_eV": null, "activation_over_the_host's_own_atom_eV": null}}, "hops": [{"hop": 1, "cell": 1, "between_sites_of": "W", "no_barrier": "From both sites the guest relaxed to within 1 Å of one place, so it makes no hop between them.", "no_binding": "The guest's places with and without the vacancy are 1.6 Å apart, so the difference between two sites might count as binding.", "doubts": ["At the start, the guest lies over 1 Å from its place in the hop of the host's own atom."], "substitution_energy_eV": {"r²SCAN": 2.91, "PBEsol": 2.66, "RPBE": 2.79}, "barrier_of_the_host's_own_atom_eV": {"r²SCAN": 1.49, "PBEsol": 1.36, "RPBE": 1.4}, "vacancy's_formation_energy_with_no_guest_eV": {"r²SCAN": 2.78, "PBEsol": 2.84, "RPBE": 2.61}, "in_r²SCAN": {"with_no_vacancy": {"distance_from_the_site_Å": 0.2, "neighbours": {"W": {"count": 13, "shortest_Å": 2.68, "mean_Å": 2.98}}, "charge_e": 1.24, "volume_Å³": 12.4, "moment_μB": 0.0}, "at_the_start": {"neighbours": {"W": {"count": 15, "shortest_Å": 2.72, "mean_Å": 3.22}}, "charge_e": 1.43, "volume_Å³": 13.8, "moment_μB": 0.0, "atoms_near": "W -0.71 -2.52 0.71; W 0.01 2.02 -1.95; W 2.01 1.90 0.52; W -2.11 -1.23 -1.46; W 1.68 -0.55 2.26; W -2.87 1.44 -0.63; W -0.50 3.20 0.56; W 2.27 0.76 -2.28; W 0.16 -0.87 -3.21; W -3.05 -0.79 1.09; W 3.30 -0.55 -0.09; W -1.38 -0.77 3.02; W 0.29 1.76 2.99"}}}, {"hop": 2, "cell": 1, "between_sites_of": "W", "no_barrier": "From both sites the guest relaxed to within 1 Å of one place, so it makes no hop between them.", "no_binding": "The guest's places with and without the vacancy are 1.8 Å apart, so the difference between two sites might count as binding.", "doubts": ["At the start, the guest lies over 1 Å from its place in the hop of the host's own atom."], "substitution_energy_eV": {"r²SCAN": 0.89, "PBEsol": 0.84, "RPBE": 0.85}, "barrier_of_the_host's_own_atom_eV": {"r²SCAN": 0.72, "PBEsol": 0.54, "RPBE": 0.64}, "vacancy's_formation_energy_with_no_guest_eV": {"r²SCAN": 2.78, "PBEsol": 2.98, "RPBE": 2.64}, "in_r²SCAN": {"with_no_vacancy": {"distance_from_the_site_Å": 0.0, "neighbours": {"N": {"count": 2, "shortest_Å": 2.2, "mean_Å": 2.22}, "W": {"count": 12, "shortest_Å": 2.79, "mean_Å": 3.04}}, "charge_e": 1.5, "volume_Å³": 12.3, "moment_μB": 0.0}, "at_the_start": {"neighbours": {"N": {"count": 2, "shortest_Å": 2.36, "mean_Å": 2.62}, "W": {"count": 13, "shortest_Å": 2.87, "mean_Å": 3.21}}, "charge_e": 1.61, "volume_Å³": 13.8, "moment_μB": 0.0, "atoms_near": "N -0.42 0.62 -2.24; W -0.92 2.65 0.62; N -1.19 -2.39 -1.07; W 1.49 -0.05 -2.56; W -2.21 0.10 2.00; W 0.85 -2.62 -1.21; W 3.00 -0.73 -0.12; W -1.20 -2.66 1.09; W 0.00 -1.00 3.07; W 1.67 -2.36 1.45; W -2.06 1.75 -1.83; W 2.20 2.11 -1.36; W 0.20 1.74 2.92; W 2.16 2.50 1.23"}}}, {"hop": 3, "cell": 2, "between_sites_of": "W", "no_barrier": "From both sites the guest relaxed to within 1 Å of one place, so it makes no hop between them.", "no_binding": "The guest's places with and without the vacancy are 1.8 Å apart, so the difference between two sites would count as binding.", "doubts": ["At the start, the guest lies over 1 Å from its place in the hop of the host's own atom."], "substitution_energy_eV": {"r²SCAN": 1.47, "PBEsol": 1.37, "RPBE": 1.48}, "barrier_of_the_host's_own_atom_eV": {"r²SCAN": 0.39, "PBEsol": 0.3, "RPBE": 0.37}, "vacancy's_formation_energy_with_no_guest_eV": {"r²SCAN": 1.91, "PBEsol": 2.06, "RPBE": 1.84}, "in_r²SCAN": {"with_no_vacancy": {"distance_from_the_site_Å": 0.3, "neighbours": {"N": {"count": 1, "shortest_Å": 2.73, "mean_Å": 2.73}, "W": {"count": 12, "shortest_Å": 2.71, "mean_Å": 3.01}}, "charge_e": 1.34, "volume_Å³": 13.2, "moment_μB": 0.0}, "at_the_start": {"neighbours": {"W": {"count": 16, "shortest_Å": 2.91, "mean_Å": 3.34}}, "charge_e": 1.64, "volume_Å³": 14.8, "moment_μB": 0.0, "atoms_near": "W 1.68 -1.40 1.92; W -1.05 -2.83 0.32; W -0.22 2.53 -1.74; W -2.30 -1.40 -1.64; W 2.02 2.43 0.00; W -0.53 3.05 0.80; W -0.52 0.31 -3.24; N -3.30 0.30 -0.65; W 0.19 -2.63 -2.19; W 2.30 0.94 -2.40; W 1.14 1.81 2.72; W -1.83 1.19 2.70; W 3.44 -0.59 -0.32; W -3.26 -0.72 1.12; W -2.86 2.05 0.37; W 1.88 -3.06 -0.07"}}}, {"hop": 4, "cell": 3, "between_sites_of": "W", "no_barrier": "From both sites the guest relaxed to within 1 Å of one place, so it makes no hop between them.", "no_binding": "The guest's places with and without the vacancy are 2.2 Å apart, so the difference between two sites would count as binding.", "doubts": ["At the start, the guest lies over 1 Å from its place in the hop of the host's own atom."], "substitution_energy_eV": {"r²SCAN": 0.1, "PBEsol": 0.07, "RPBE": 0.17}, "barrier_of_the_host's_own_atom_eV": {"r²SCAN": 0.61, "PBEsol": 0.49, "RPBE": 0.56}, "vacancy's_formation_energy_with_no_guest_eV": {"r²SCAN": 2.11, "PBEsol": 2.2, "RPBE": 1.99}, "in_r²SCAN": {"with_no_vacancy": {"distance_from_the_site_Å": 0.4, "neighbours": {"N": {"count": 1, "shortest_Å": 2.34, "mean_Å": 2.34}, "W": {"count": 14, "shortest_Å": 2.69, "mean_Å": 3.23}}, "charge_e": 1.48, "volume_Å³": 13.7, "moment_μB": 0.0}, "at_the_start": {"neighbours": {"N": {"count": 2, "shortest_Å": 2.42, "mean_Å": 2.69}, "W": {"count": 15, "shortest_Å": 2.94, "mean_Å": 3.33}}, "charge_e": 1.62, "volume_Å³": 14.6, "moment_μB": 0.0, "atoms_near": "N -1.03 1.58 -1.52; W -0.74 -0.71 2.76; N 1.33 2.58 -0.58; W 1.39 -1.40 -2.26; W -0.61 2.15 2.08; W -0.92 -2.52 -1.73; W 0.83 1.78 -2.52; W 2.90 1.35 -0.44; W -1.15 0.07 -3.01; W -1.77 -2.62 0.93; W -0.59 3.27 -0.33; W -3.02 -0.11 1.46; W -2.86 1.78 -0.40; W -3.14 -0.91 -0.99; W 2.01 1.42 2.46"}}}], "run_times": ["r²SCAN relaxations and elastic bands in our DFT code, for a hop into a vacancy, 3 runs (99 atoms): 30 to 52 s each on one H200.", "searches for lower electronic states, and single points in r²SCAN, PBEsol and RPBE, in our DFT code, 7 runs (99 to 100 atoms): 28 to 94 s each on one H200.", "a search for paths on the learned potential PET-MAD-S 1.6, 4 runs (99 atoms): 47 to 83 s each on 4 vCPUs (AMD EPYC, Intel Xeon).", "r²SCAN relaxations and elastic bands in our DFT code, for a hop into a vacancy, 5 runs (99 atoms): 18 to 34 s each on one H100.", "searches for lower electronic states, and single points in r²SCAN, PBEsol and RPBE, in our DFT code, 8 runs (99 to 100 atoms): 30 to 44 s each on one H100.", "r²SCAN relaxations in our DFT code, of a guest on the host's site, 4 runs (100 atoms): 129 to 225 s each on 8 vCPUs (AMD EPYC 9755).", "r²SCAN relaxation of an element's crystal in our DFT code, 2 runs (1 to 2 atoms): 9 to 22 s each on 8 vCPUs (AMD EPYC).", "PBEsol relaxation of an element's crystal in our DFT code, 2 runs (1 to 2 atoms): 7 to 14 s each on 8 vCPUs (AMD EPYC).", "RPBE relaxation of an element's crystal in our DFT code, 2 runs (1 to 2 atoms): 8 to 13 s each on 8 vCPUs (AMD EPYC)."]}